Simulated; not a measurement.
{"formula": "Fe3Co2Ir3", "space_group": "Pmmm", "property": "electric field gradients and quadrupole couplings", "method": {"name": "r²SCAN", "program": "dft", "known_error": "These runs use the DFT code's usual PAW data, as the ground state did."}, "notes": ["The gradients are for atoms at rest. Vzz is the tensor's principal value of largest size. A coupling is the size of eQVzz/h, for the isotope's tabulated quadrupole moment Q (Stone, IAEA, INDC(NDS)-0833, 2021). A site's number counts its element's sites in the structure's order.", "Spin–orbit coupling is left out, which can move the gradients at and beside Ir. In our tests it moved some heavy elements' by next to nothing, and Bi's in Bi₂Se₃ by over half.", "The gradients are those of the magnetic state, whose order, uneven filling of the orbitals or slight distortion can give a site a gradient or an asymmetry that the structure's symmetry forbids. Where it makes a site's atoms differ, the largest is given. An NQR line leaves out the hyperfine field of that order, which would split it.", "The remaining notes are on the crystal's structure and ground state.", "r²SCAN puts the magnetic metals Cr, Fe and Co too low in energy beside many of their compounds, so one that has been made can seem unstable, most of all where that element is among its competing phases.", "The magnetic orders were compared without spin–orbit coupling, which is strong on Ir, and can change which is lowest.", "r²SCAN can give a metal moments that are too large, or that the real one lacks, and can choose the wrong order."], "caution": "Some of these results are doubtful; see the notes after them.", "values": {"sites": {"Fe1": {"Vzz_1e21_V_per_m2": 3.68, "asymmetry": 0.82}, "Fe2": {"Vzz_1e21_V_per_m2": 3.03, "asymmetry": 0.45}, "Fe3": {"Vzz_1e21_V_per_m2": -3.46, "asymmetry": 0.1}, "Co": {"Vzz_1e21_V_per_m2": 0.91, "asymmetry": 0.7, "isotope": "59Co", "quadrupole_coupling_size_MHz": 9.25, "highest_NQR_line_MHz": 1.88}, "Ir1": {"Vzz_1e21_V_per_m2": -8.54, "asymmetry": 0.25, "Vzz_axis": "along b", "isotope": "191Ir", "quadrupole_coupling_size_MHz": 169, "highest_NQR_line_MHz": 85.2}, "Ir2": {"Vzz_1e21_V_per_m2": 5.06, "asymmetry": 0.97, "Vzz_axis": "along c", "isotope": "191Ir", "quadrupole_coupling_size_MHz": 99.7, "highest_NQR_line_MHz": 57.1}}}, "structure": {"cell": {"a": 4.074, "b": 4.148, "c": 6.178}, "sites": [["Fe", "1a", 0, 0, 0], ["Fe", "1c", 0, 0, 0.5], ["Fe", "1f", 0.5, 0.5, 0], ["Co", "2r", 0, 0.5, 0.2361], ["Ir", "1h", 0.5, 0.5, 0.5], ["Ir", "2s", 0.5, 0, 0.2341]], "relaxed_in": "r²SCAN", "starting_structure": "a calculated one from the Alexandria database"}, "ground_state": {"method": "r²SCAN", "program": "dft", "energy_above_hull_meV_per_atom": 120, "magnetic_order": "ferromagnetic"}, "notes_on_the_results": {"notes": ["By Löwdin's projections in the DFT code, Ir1's d orbitals hold 8.04 electrons, and dxy + dx²−y² − (dxz + dyz)/2 − dz² is +0.09, with z along the axis of Vzz; Ir2's d orbitals hold 8.09 electrons, and dxy + dx²−y² − (dxz + dyz)/2 − dz² is +0.07, with z along the axis of Vzz. These counts move charge from anions to cations, so they compare only between sites with like neighbours, and to about 0.03 electron. A positive imbalance makes Vzz more positive, but uneven p orbitals, which aren't counted, often outweigh it.", "The gradient at Ir1 and Ir2 is less sure than the known error says.", "At Fe1, Fe2, Fe3 and Co, a coarser mesh of k-points may change the gradient by up to a quarter, or by 0.04 × 10²¹ V/m² where it is small.", "Where the asymmetry is near 1, Vzz's sign and axis say little.", "The remaining notes are on the crystal's structure and ground state.", "The crystal's relaxation moved far from the starting structure."]}, "run_times": {"this_property": ["r²SCAN single point with electric field gradients (8 atoms, 3,780 k-points, spin-polarised): 62 s on 16 vCPUs (Intel Xeon).", "r²SCAN single point with electric field gradients on a coarser k-mesh as a check (8 atoms, 1,694 k-points, spin-polarised): 29 s on 16 vCPUs (Intel Xeon).", "r²SCAN single point (8 atoms, 880 k-points, spin-polarised): 40 s on 16 vCPUs (AMD EPYC).", "Together these used 35 vCPU-minutes."]}}